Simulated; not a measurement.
{"formula": "PdCuAg14", "space_group": "Amm2", "property": "relaxed structure and formation energy", "method": {"name": "r²SCAN", "program": "dft", "known_error": "On alloys and other crystals with few anions or none in our tests, it missed measured formation enthalpies by 0.05 eV per atom and volumes by 1.5% on average. Its competing phases and elements may have used any of our builds. Put on one zero, their energies agreed within 0.13 meV per atom in nine of ten, but about one magnetic run in fifty ended in another state."}, "notes": ["A learned potential took the relaxation's first steps, and DFT finished it. No distortion of lower symmetry was looked for, except any that an order of spins or orbitals brings, so the crystal may be unstable against one.", "The hull is built from a list of measured and predicted phases of these elements, in the same method. Most of those were relaxed by a learned potential and then loosely by DFT, which in a few left the potential's cell as it was.", "In our tests the cohesive energies of 22 transition metals missed by 0.4 eV per atom on average, and a compound carries its elements' errors in proportion.", "The states at the Fermi level are averaged over about 0.1 eV.", "A label such as Ag1 counts that element's sites, in the structure's order.", "The formation energy is relative to fcc Pd (ferromagnetic in r²SCAN, unlike the real metal; the moments lower that metal by about 10 meV per Pd atom), fcc Cu and fcc Ag.", "Our list of phases has no other structure of this formula, so none was compared."], "structure": {"cell": {"a": 9.386, "b": 5.739, "c": 9.978}, "sites": [["Pd", "2a", 0, 0, 0], ["Cu", "2a", 0, 0, 0.5002], ["Ag", "2b", 0.5, 0, 0.1678], ["Ag", "2b", 0.5, 0, 0.6671], ["Ag", "4c", 0.2455, 0, 0.336], ["Ag", "4c", 0.2497, 0, 0.8348], ["Ag", "4d", 0, 0.2495, 0.7517], ["Ag", "4e", 0.5, 0.249, 0.4183], ["Ag", "8f", 0.2433, 0.2484, 0.5829]], "relaxed_in": "r²SCAN", "before_relaxation": {"source": "a calculated one from the Alexandria database", "space_group": "Amm2", "cell": {"a": 9.533, "b": 5.823, "c": 10.116}, "sites": [["Pd", "2a", 0, 0, 0], ["Cu", "2a", 0, 0, 0.5003], ["Ag", "2b", 0.5, 0, 0.1675], ["Ag", "2b", 0.5, 0, 0.6669], ["Ag", "4c", 0.246, 0, 0.3353], ["Ag", "4c", 0.2495, 0, 0.8346], ["Ag", "4d", 0, 0.2495, 0.7514], ["Ag", "4e", 0.5, 0.2491, 0.418], ["Ag", "8f", 0.2434, 0.2485, 0.5825]]}}, "values": {"formation_energy_eV_per_atom": 0.008, "energy_above_hull_meV_per_atom": 30, "cohesive_energy_eV_per_atom": 3.0, "band_gap_eV": 0.0, "states_at_fermi_level_per_eV_per_atom": 0.3, "unenhanced_sommerfeld_coefficient_mJ_per_K2_per_mol_of_atoms": 0.7, "density_g_per_cm3": 10.38, "volume_Å3_per_atom": 16.8, "magnetic_order": "none", "dimensions_of_bonding": 3, "is_polar": true, "nearest_neighbours_Å": {"Cu–Ag": 2.82, "Pd–Ag": 2.83, "Ag–Ag": 2.84}, "neighbours": {"Pd": "10 Ag at 2.83 to 2.89 Å and 2 Cu at 2.87 Å [anticuboctahedron]", "Cu": "10 Ag at 2.82 to 2.89 Å and 2 Pd at 2.87 Å [anticuboctahedron]", "Ag1, Ag2 and Ag6": "12 Ag at 2.86 to 2.93 Å [anticuboctahedron]", "Ag3": "1 Cu at 2.83 Å and 11 Ag at 2.84 to 2.92 Å [cuboctahedron]", "Ag4": "1 Pd at 2.87 Å and 11 Ag (6 at 2.87, 3 at 2.88 and 2 at 2.89 Å) [cuboctahedron]", "Ag5": "8 Ag at 2.84 to 2.88 Å, 2 Pd at 2.86 and 2.89 Å and 2 Cu at 2.87 and 2.89 Å [anticuboctahedron]", "Ag7": "1 Cu at 2.82 Å, 1 Pd at 2.83 Å and 10 Ag at 2.84 to 2.93 Å [cuboctahedron]"}, "lowest_mixture_of_other_formulas": [{"formula": "Ag", "share_of_atoms": 0.583}, {"formula": "PdAg7", "space_group": "Fm-3m", "share_of_atoms": 0.333, "formation_energy_eV_per_atom": -0.039, "structure_is_from": "Alexandria"}, {"formula": "PdCu3", "space_group": "P4/mmm", "share_of_atoms": 0.083, "formation_energy_eV_per_atom": -0.102, "structure_is_from": "the Materials Project"}], "energy_above_that_mixture_meV_per_atom": 30}, "notes_on_the_results": {"notes": ["No lower state came from starting with parallel spins."]}, "run_times": {"relaxation_and_ground_state": ["The learned potential PET-MAD, first guess at the structure, which DFT may not use (16 atoms): 7 s on 4 vCPUs (Intel Xeon).", "r²SCAN single point, 2 runs (16 atoms): 34 s (32 k-points, spin-polarised) and 39 s (120 k-points, light settings) on 4 vCPUs (Intel Xeon).", "r²SCAN single point, 3 runs (16 atoms): from 15 s (120 k-points, spin-polarised, light settings) to 2.3 min (864 k-points) on 16 vCPUs (Intel Xeon), summing to 2.9 min.", "r²SCAN relaxation, 2 runs (16 atoms, 4 steps): 31 s (180 k-points) and 42 s (864 k-points) on 16 vCPUs.", "r²SCAN single point with band energies (16 atoms, 180 k-points, bands at 148 k-points): 34 s on 16 vCPUs (Intel Xeon).", "Together these used 80 vCPU-minutes."]}}